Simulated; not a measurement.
{"formula": "Bi4Ir6O19", "space_group": "I23", "property": "electric field gradients and quadrupole couplings", "method": {"name": "r²SCAN", "program": "dft", "known_error": "These runs use the DFT code's usual PAW data, as the ground state did."}, "notes": ["Spin–orbit coupling is left out, which can move the gradients at and beside Bi and Ir. In our tests it moved some heavy elements' by next to nothing, and Bi's in Bi₂Se₃ by over half.", "The gradient at Ir depends on how its open d shell is filled, which spin–orbit coupling, left out here, can change. In our tests on four salts of Fe with nearly degenerate d orbitals, the splittings were mostly 1.6 to 3 times too large.", "The remaining notes are on the crystal's structure and ground state.", "Without a U, r²SCAN can turn an insulating oxide or halide with moments into a metal.", "The magnetic orders were compared without spin–orbit coupling, which is strong on Ir, and can change which is lowest.", "r²SCAN can give a metal moments that are too large, or that the real one lacks, and can choose the wrong order."], "caution": "Some of these results are doubtful; see the notes after them.", "values": {"sites": {"Bi": {"Vzz_1e21_V_per_m2": 4.78, "asymmetry": 0.38, "Vzz_axis": "along ⟨111⟩ (towards a neighbouring O)", "isotope": "209Bi", "quadrupole_coupling_size_MHz": 48.8, "highest_NQR_line_MHz": 8.04}, "Ir": {"Vzz_1e21_V_per_m2": 23.9, "asymmetry": 0.38, "isotope": "191Ir", "quadrupole_coupling_size_MHz": 471, "highest_NQR_line_MHz": 241}, "O1": {"Vzz_1e21_V_per_m2": -0.21, "asymmetry": 0.64, "isotope": "17O", "quadrupole_coupling_size_MHz": 0.132, "highest_NQR_line_MHz": 0.037}, "O2": {"Vzz_1e21_V_per_m2": -8.68, "asymmetry": 0.34, "isotope": "17O", "quadrupole_coupling_size_MHz": 5.38, "highest_NQR_line_MHz": 1.58}, "O3": {"Vzz_1e21_V_per_m2": 7.92, "asymmetry": 0.99, "isotope": "17O", "quadrupole_coupling_size_MHz": 4.9, "highest_NQR_line_MHz": 1.3}}}, "structure": {"cell": {"a": 8.994}, "sites": [["Bi", "8c", 0.1531, 0.1531, 0.1531], ["Ir", "12e", 0.1488, 0.5, 0], ["O", "2a", 0, 0, 0], ["O", "12d", 0.3256, 0, 0], ["O", "24f", 0.0116, 0.2834, 0.6662]], "relaxed_in": "r²SCAN", "starting_structure": "a calculated one from the Alexandria database"}, "ground_state": {"method": "r²SCAN", "program": "dft", "energy_above_hull_meV_per_atom": 99, "magnetic_order": "ferrimagnetic", "kind_of_order_is_decided_in_this_method": false}, "notes_on_the_results": {"notes": ["The gradients are for atoms at rest. Vzz is the tensor's principal value of largest size. A coupling is the size of eQVzz/h, for the isotope's tabulated quadrupole moment Q (Stone, IAEA, INDC(NDS)-0833, 2021, and for Bi arXiv:2503.19488). A site's number counts its element's sites in the structure's order.", "By Löwdin's projections in the DFT code, Bi's p orbital along the axis of Vzz holds 0.50 electrons, and the two across it 0.52 each on average. These counts move charge from anions to cations, so they compare only between sites with like neighbours, and to about 0.03 electron. In our tests an imbalance of under 0.2 electron followed the gradient poorly.", "The gradient at Ir is less sure than the known error says.", "At Ir, O1, O2 and O3, a coarser mesh of k-points may change the gradient by up to a quarter, or by 0.04 × 10²¹ V/m² where it is small.", "The gradients are those of the magnetic state, whose order, uneven filling of the orbitals or slight distortion can give a site a gradient or an asymmetry that the structure's symmetry forbids. Where it makes a site's atoms differ, the largest is given. Vzz runs from +20.7 to +23.9 at Ir. An NQR line leaves out the hyperfine field of that order, which would split it.", "Where the asymmetry is near 1, Vzz's sign and axis say little.", "The remaining notes are on the crystal's structure and ground state.", "Spin–orbit coupling takes the ground state's density of states at the Fermi level from 0.21 to 0.29 per eV per atom."]}, "run_times": {"this_property": ["r²SCAN single point with electric field gradients (29 atoms, 256 k-points, spin-polarised): 3.5 min on 16 vCPUs (Intel Xeon).", "r²SCAN single point with electric field gradients on a coarser k-mesh as a check (29 atoms, 192 k-points, spin-polarised): 2.1 min on 16 vCPUs (Intel Xeon).", "r²SCAN single point (29 atoms, 256 k-points, spin-polarised): 90 s on 16 vCPUs (AMD EPYC).", "Together these used 1.9 vCPU-hours."]}}